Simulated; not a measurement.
{"formula": "BaPtAuSb2", "space_group": "P2_1/m", "property": "Mössbauer parameters", "of": {"nucleus": "121Sb"}, "method": {"name": "r²SCAN+rVV10", "program": "dft", "known_error": "In our tests its isomer shifts missed 16 measured ones by 0.5 mm/s on average, and its quadrupole couplings missed 83 measured ones of various elements, three of them Sb's, by 10% in the median."}, "notes": ["The parameters are for atoms at rest. Velocities are for the γ ray of 37.13 keV. The coupling is eQVzz, for the ground level's tabulated quadrupole moment Q of −543 mb (Stone, IAEA, INDC(NDS)-0833, 2021). A site's number counts its element's sites in the structure's order.", "The isomer shift is against InSb, from the density at the nucleus by a straight line that is fitted to the measured shifts of 16 sites. In our tests that line put InSb itself at +0.47 mm/s, and not at zero. How well it ranks similar crystals hasn't been tested.", "Spin–orbit coupling is left out, which can move the gradients at and beside Pt, Au and Sb. In our tests it moved some heavy elements' by next to nothing, and Bi's in Bi₂Se₃ by over half."], "values": {"sites": {"Sb1": {"isomer_shift_mm_per_s": 0.99, "quadrupole_coupling_mm_per_s": -3.3, "Vzz_1e21_V_per_m2": 7.52, "asymmetry": 0.29, "Vzz_axis": "at 85° to its shortest bond (to Pt)"}, "Sb2": {"isomer_shift_mm_per_s": -2.07, "quadrupole_coupling_mm_per_s": 9.34, "Vzz_1e21_V_per_m2": -21.3, "asymmetry": 0.23, "Vzz_axis": "along c"}}, "mean_isomer_shift_mm_per_s": -0.54}, "structure": {"cell": {"a": 4.923, "b": 4.766, "c": 10.767, "beta": 91.54}, "sites": [["Ba", "2e", 0.2417, 0.25, 0.2419], ["Pt", "2e", 0.8165, 0.25, 0.0021], ["Au", "2e", 0.2536, 0.25, 0.6384], ["Sb", "2e", 0.303, 0.25, 0.893], ["Sb", "2e", 0.7495, 0.25, 0.5006]], "relaxed_in": "r²SCAN+rVV10", "starting_structure": "a calculated one from the Open Quantum Materials Database"}, "ground_state": {"method": "r²SCAN+rVV10", "program": "dft", "energy_above_hull_meV_per_atom": 95, "magnetic_order": "none"}, "notes_on_the_results": {"notes": ["By Löwdin's projections, Sb1's valence shell holds 1.59 s and 3.46 p electrons, of which the p orbital along the axis of Vzz holds 1.13 electrons, and the two across it 1.16 each on average; Sb2's valence shell holds 1.74 s and 3.47 p electrons, of which the p orbital along the axis of Vzz holds 1.30 electrons, and the two across it 1.09 each on average. These counts move charge from anions to cations, so they compare only between sites with like neighbours, and to about 0.03 electron. In our tests such counts followed large changes of a gradient, but not always those of about 10%. In a few test crystals an s electron was worth about −19 mm/s of shift, and a p electron +1."]}, "run_times": {"this_property": ["r²SCAN+rVV10 single point with electric field gradients, 2 runs (10 atoms): 34 s (770 k-points) and 38 s (1,584 k-points) on 16 vCPUs.", "r²SCAN+rVV10 single point (10 atoms, 360 k-points): 31 s on 16 vCPUs (Intel Xeon).", "Together these used 27 vCPU-minutes."]}}